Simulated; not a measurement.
{"fragment": "SiH4", "formula": "SiH4", "covered_by": "Cl*, 7 in the cell, or 7.0 a nm²", "face": "Rh(111)", "about": "Part of a network of reactions for the thermal atomic layer deposition of Rh on itself. The slab was cut from the crystal at rev-vdW-DF2's lattice (a = 3.811 Å), and is 6.6 Å thick, with its lowest 50% of atoms held. In rev-vdW-DF2's tests of this slab with Cl, CO and an adatom, a finer k-mesh than the energies' moved an energy of adsorption by up to 0.01 eV (0.6%), a wider cell (where the site was the same) by 0.04 eV (2.1%), and more held layers by 0.06 eV (3.0%), where the percentages are of those energies' mean size. The clean slab has no moment in rev-vdW-DF2, but r²SCAN+rVV10 has a magnetic state that is 3 meV an atom lower, which isn't used.", "method": "Plane-wave PAW DFT in our DFT code. rev-vdW-DF2 made the structures and vibrations, from starts that learned potentials proposed, and r²SCAN+rVV10, optB88-vdW and RPBE are single points on those structures. optB88-vdW is close kin to rev-vdW-DF2, so their agreement shows little. RPBE has no dispersion, so it binds large fragments too weakly, to the slab and to each other. A star marks what is adsorbed. Energies are electronic, with no zero-point energy unless they say so. PET-MAD ran with D3 dispersion. The slab is Rh64, with its lowest 32 atoms held, in a cell of 1.01 nm² by 25 Å, with a dipole correction. Its k-mesh is 2×2 shifted for structures and 3×3 shifted for energies, which are extrapolated from a Gaussian smearing of 0.2 eV. Each energy had a search for lower electronic states. rev-vdW-DF2's also tested for a magnet, and the other methods have spin only where it found one. In a bond or a structure the slab's atoms are marked (s) and the layer's (l), and z is from the slab's highest atom under the layer alone. Atoms count as bonded within 1.22 times the sum of their covalent radii plus 0.1 Å, and hollows of different stacking aren't told apart. Wavenumbers are with the slab held still, so by the reduced mass the stretch of a bond to one of its atoms is too low, by up to about half where that atom is much the lighter. The layer is held still too, so the stretch of a heavy atom's bond to one of its light atoms can be several times too low. The layer's copies are spectators, and whatever the equation names is added to them. Every structure has that same count, which stay whole on the slab but are arranged anew, and its energy is taken against the layer alone, as its own search arranged it, which needn't be the lowest way. What is added can squeeze the spectators into the rest of a small cell, which can cost more than on a wide face at this coverage. Only a metal atom that is added, bare or in a complex, may bond to spectators, and not if one of its ligands is their like. Any other bond to one counts as another species, and so as another step. Whether such a layer would form, or last at a process's temperature, isn't tested here.", "the_layer_alone_in_rev-vdW-DF2": {"copies_by_their_bonds": {"Cl to 2 Rh": 5, "Cl to 3 Rh": 2}}, "known_errors": ["Against 9 binding energies of H, O and small molecules on Ru, Rh and Ir, derived from measurements, the mean absolute error was 0.33 eV (29% of the mean size) in rev-vdW-DF2, 0.49 (43%) in r²SCAN+rVV10, 0.33 (29%) in optB88-vdW and 0.29 (25%) in RPBE. In rev-vdW-DF2, all of them were too strong. RPBE's error is mostly that of NH₃ and two alkanes, which it binds too weakly or not at all. In rev-vdW-DF2, 7 differences between them of over 0.2 eV (0.61 on average) were 25% off, and 100% had the right sign. So rev-vdW-DF2 missed our pass mark (0.2 eV and 25%, with differences under 50% off and 85% right in sign). Trends between faces are barely tested. No measured case had a halogen, a precursor or a large ligand, or was on Mo or a compound.", "That check is of clean faces. Among spectators only two values were checked, water's binding among O on Ru and CO's barrier to burning among O on Rh (with 0.44 of a layer, against the measured 0.5), and the mean absolute error was 0.18 eV (20% of the mean size) in rev-vdW-DF2, 0.33 (37%) in r²SCAN+rVV10, 0.18 (21%) in optB88-vdW and 0.27 (30%) in RPBE. These are too few for a pass.", "A lower arrangement may exist. A fragment that is no step's reactant has seldom had such a start.", "Of 161 random states and tops on covered faces, a search twice as long from another seed found one lower by over 0.1 eV for 29 (18%), by 1.12 eV at most, and only a higher one for 25. It found one for 1 of the 2 that had none.", "In 14 random cases with no spin in the narrower cells, VASP's r²SCAN+rVV10 gave the saddles' heights over their two ends within 0.008 eV of this program's on average (1.0% of their mean size), and 0.04 eV at worst."], "search": "The learned potential PET-MAD relaxed 56 starts, and then 32 changes to the lowest. The starts brought the free molecule down onto the layer or into a hole in it, so a lower form may lie behind a barrier. Some were set aside, as it broke up (18 starts). Another learned potential relaxed the lowest again. DFT relaxed 6 of the proposed structures.", "reaction": "SiH4(g) → SiH4*", "its_energy_eV": {"covered": {"rev-vdW-DF2": -1.11, "r²SCAN+rVV10": -1.36, "optB88-vdW": -0.95, "RPBE": -0.2, "range": "1.16 eV, 128% of their mean size (0.41 eV without RPBE)", "signs": "agree"}}, "entrance": "PET-MAD pressed the molecule through the layer onto the slab and lifted it off in several ways, and DFT relaxed only the highest point of the lowest one or two, with the height of its centre held and springs that keep its bonds from stretching far, which can raise it. A point whose layer then moved by over 0.8 Å is passed over, so the easiest way in may be lower. It lay 3.9 Å from the slab, and at -0.10 eV against the free molecule in rev-vdW-DF2. So no clear barrier over the gas was seen, but the potential may hide one further in. The layer moved by up to 0.3 Å in that relaxation, so a point further in may lie higher.", "in_rev-vdW-DF2": {"bonded": "Si to 3 Rh; H to 1 Rh (×3)", "bonds_to_the_slab_Å": {"Si1–Rh(s)": [2.33, 2.33, 2.34], "H2–Rh(s)": [1.63], "H4–Rh(s)": [1.63], "H5–Rh(s)": [1.62]}, "own_bonds_Å": {"Si1–H2": 1.85, "Si1–H3": 1.48, "Si1–H4": 1.8, "Si1–H5": 1.85}, "bader_charge_e": 0.81, "bader_charges_e": {"Si1": 1.93, "H2": -0.17, "H3": -0.58, "H4": -0.22, "H5": -0.16}, "work_function_eV": {"the_layer_alone": 5.65, "with_it": 5.95}, "wavenumbers_cm-1": "175 176 310 341 344 423 498 529 685 751 827 1811 1812 1816 2199", "to_the_nearest_spectators_Å": ["H5–Cl(l) 2.50", "H2–Cl(l) 2.50", "H4–Cl(l) 2.82"], "structure_Å": "Si1 0.00 0.00 1.75; H2 -0.08 -1.84 1.66; H3 0.00 0.00 3.23; H4 -1.56 0.90 1.62; H5 1.56 0.99 1.66; Rh(s) 0.03 -1.61 0.05; Rh(s) -1.34 0.78 0.00; Rh(s) 1.41 0.78 0.05; Cl(l) 3.96 0.91 2.35; Cl(l) 1.19 -3.89 2.35; Cl(l) -3.99 2.30 1.79"}, "notes": ["On the clean face it relaxed to SiH* + 3 H*."], "doubts": ["Some of these results are doubtful; see the notes after them."], "notes_on_the_results": {"doubts": ["In rev-vdW-DF2 4 of 6 starts of SiH4* didn't stay as they were. The lowest of those became SiH3* + H*, 0.47 eV below the given state, which may be short-lived.", "On PET-MAD 18 of 56 starts of SiH4* broke up, so it may split where it reaches the slab, as most of those starts put it in a ready hole in the layer. Its state is only the lowest that stayed whole."]}, "run_times": ["a search for a fragment's layers with the learned potential PET-MAD (80 atoms): 1,320 s on 16 vCPUs (AMD EPYC).", "anneals by molecular dynamics, and relaxations with a learned potential, and not DFT (71 atoms): 82 s on one shared H100.", "relaxations with a learned potential, and not DFT, 2 runs (71 to 76 atoms): 2 s each on one shared H100.", "rev-vdW-DF2 relaxation of a slab in our DFT code, 10 runs (71 to 76 atoms): 32 to 189 s each on 16 vCPUs (AMD EPYC, Intel Xeon).", "rev-vdW-DF2 single point on a slab in our DFT code, with a search for lower electronic states, 5 runs (71 to 76 atoms): 25 to 945 s each on 16 vCPUs (AMD EPYC, Intel Xeon).", "a search for a fragment's poses with the learned potential PET-MAD (69 atoms): 144 s on 16 vCPUs (AMD EPYC).", "a search for a fragment's poses among spectators with the learned potential PET-MAD (76 atoms): 387 s on 16 vCPUs (AMD EPYC).", "r²SCAN+rVV10 single point on a slab in our DFT code, with a search for lower electronic states, 3 runs (71 to 76 atoms): 118 to 312 s each on 16 vCPUs (AMD EPYC, Intel Xeon).", "optB88-vdW single point on a slab in our DFT code, with a search for lower electronic states, 3 runs (71 to 76 atoms): 50 to 64 s each on 16 vCPUs (AMD EPYC).", "RPBE single point on a slab in our DFT code, with a search for lower electronic states, 3 runs (71 to 76 atoms): 26 to 40 s each on 16 vCPUs (AMD EPYC).", "rev-vdW-DF2 force constants of an adsorbate by finite differences in our DFT code (76 atoms): 471 s on 16 vCPUs (AMD EPYC).", "rev-vdW-DF2 relaxation with a molecule's height held in our DFT code, with the learned potential PET-MAD choosing the steps, 2 runs (76 atoms): 101 to 182 s each on 16 vCPUs (AMD EPYC, Intel Xeon)."]}